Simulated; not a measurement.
{"fragment": "AlI3", "formula": "AlI3", "face": "η₂-CuAl(001)", "about": "Part of a network of reactions for the thermal atomic layer deposition of CuAl on itself. The slab was cut from the crystal at rev-vdW-DF2's lattice (a = 12.064, b = 4.085, c = 6.914 Å), and is 11.3 Å thick, with its lowest 70% of atoms held and Al and Cu outermost. That cell is monoclinic, with β = 124.9°. In rev-vdW-DF2 it had the lowest surface energy of 43 endings of 6 low-index faces that aren't polar, each in its smallest cell, at chemical potentials midway between those of the film's equilibria with its two neighbouring solids. In rev-vdW-DF2's tests of this slab with Cl, CO and an adatom, a finer k-mesh than the energies' moved an energy of adsorption by up to 0.02 eV (1.6%), a wider cell (where the site was the same) by 0.01 eV (1.1%), and more held layers by 0.05 eV (3.6%), where the percentages are of those energies' mean size. The film is taken to be this form of the crystal, though it may grow in another, or be amorphous.", "method": "Plane-wave PAW DFT. rev-vdW-DF2 made the structures and vibrations, from starts that learned potentials proposed, and r²SCAN+rVV10, optB88-vdW and RPBE are single points on those structures. optB88-vdW is close kin to rev-vdW-DF2, so their agreement shows little, and RPBE has no dispersion, so it binds large fragments too weakly. A star marks what is adsorbed. Each fragment is alone in its cell on a clean face, where a film that grows is crowded and rough. Energies are electronic, with no zero-point energy unless they say so. The slab is Al60Cu55, with its lowest 80 atoms held, in a cell of 1.23 nm² by 27.5 Å, with a dipole correction. Its k-mesh is 2×2 shifted for structures and 3×3 shifted for energies, which are extrapolated from a Gaussian smearing of 0.2 eV. Each energy had a search for lower electronic states. rev-vdW-DF2's also tested for a magnet, and the other methods have spin only where it found one. Free molecules and solids were relaxed in rev-vdW-DF2 too, in cells and meshes of their own, and each method has one cutoff for them and the slab. Atoms count as bonded within 1.22 times the sum of their covalent radii plus 0.1 Å, and hollows of different stacking aren't told apart. Wavenumbers are with the slab held still, so by the reduced mass the stretch of a bond to one of its atoms is too low, by up to about half where that atom is much the lighter.", "search": "The learned potential PET-MAD relaxed 112 starts, which were made by bringing the free molecule down onto the face, and as that could put its centre on the slab, 48 more that were docked. It then tried 64 changes to the lowest. Another learned potential relaxed 144 more starts. DFT relaxed 5 of the proposed structures.", "known_errors": ["Against 9 binding energies of H, O and small molecules on Ru, Rh and Ir, derived from measurements, the mean absolute error was 0.33 eV (29% of the mean size) in rev-vdW-DF2, 0.49 (43%) in r²SCAN+rVV10, 0.33 (29%) in optB88-vdW and 0.29 (25%) in RPBE. In rev-vdW-DF2, all of them were too strong. RPBE's error is mostly that of NH₃ and two alkanes, which it binds too weakly or not at all. In rev-vdW-DF2, 7 differences between them of over 0.2 eV (0.61 on average) were 25% off, and 100% had the right sign. So rev-vdW-DF2 missed our pass mark (0.2 eV and 25%, with differences under 50% off and 85% right in sign). Trends between faces are barely tested. No measured case had a halogen, a precursor or a large ligand, or was on Mo or a compound.", "In all 26 whole reactions that were checked against tabulated enthalpies (of metal halides, carbonyls and RuO₄), all four methods put the way from the gaseous precursor to the film too far uphill, by a mean 1.6 to 1.9 eV a molecule (47% to 57% of the mean size). Their spread doesn't show this error, and how it's shared among the steps is unknown.", "A random 75 early fragments were searched again, about three times as hard and from another seed. In rev-vdW-DF2 that found a state over 0.1 eV lower (3% of a mean formation energy) in 6 of them, by at most 0.8 eV. The larger ones among them had had about 50 to 65 starts on PET-MAD, where later ones have 112."], "first_starts_that_became_something_else_on_PET-MAD": {"AlI2* + I*": 1}, "adsorption_energy_eV": {"reaction": "AlI3(g) → AlI3*", "rev-vdW-DF2": -2.52, "r²SCAN+rVV10": -2.61, "optB88-vdW": -2.61, "RPBE": -1.45, "range": "1.16 eV, 50% of their mean size (0.09 eV without RPBE)", "signs": "agree"}, "formation_energy_eV": {"reaction": "Al(solid) + 3 HI(g) → AlI3* + 1.5 H2(g)", "rev-vdW-DF2": -5.23, "r²SCAN+rVV10": -5.45, "optB88-vdW": -5.56, "RPBE": -4.13, "range": "1.43 eV, 28% of their mean size (0.33 eV without RPBE)", "signs": "agree"}, "desorption": {"about": "Whole, by detailed balance with an ideal gas, assuming that every collision sticks with no barrier, on 15 sites a nm². It may react sooner. The adsorbate's atoms vibrate harmonically on a rigid slab, with imaginary modes and those under 50 cm⁻¹ raised to that, which understates the entropy of what is loosely bound.", "°C": [200, 300, 400], "rev-vdW-DF2_zero_point_change_on_adsorbing_eV": 0.01, "free_energy_of_adsorption_at_10_Pa_eV": {"rev-vdW-DF2": [-1.16, -0.9, -0.63], "r²SCAN+rVV10": [-1.26, -0.99, -0.73], "optB88-vdW": [-1.26, -0.99, -0.73], "RPBE": [-0.1, 0.17, 0.43]}, "log10_rate_constant_per_s": {"rev-vdW-DF2": [-8.8, -4.3, -1.2], "r²SCAN+rVV10": [-9.8, -5.2, -1.9], "optB88-vdW": [-9.8, -5.1, -1.9], "RPBE": [2.6, 5.0, 6.8], "range": [12.4, 10.2, 8.7], "range_without_RPBE": [1.0, 0.9, 0.7]}}, "in_rev-vdW-DF2": {"bonded": "Al to 1 Cu; I to 1 Al (×2)", "bonds_to_the_slab_Å": {"Al1–Cu(s)": [2.35], "I3–Al(s)": [2.77], "I4–Al(s)": [2.77]}, "own_bonds_Å": {"Al1–I2": 2.54, "Al1–I3": 2.74, "Al1–I4": 2.74}, "bader_charge_e": -0.42, "bader_charges_e": {"Al1": 1.75, "I2": -0.71, "I3": -0.73, "I4": -0.73}, "work_function_eV": {"clean": 4.09, "with_it": 4.68}, "d_band_centre_of_the_bonded_atoms_when_clean_eV": -3.45, "largest_move_of_a_slab_atom_Å": 0.31, "wavenumbers_cm-1": "15 19 25 38 58 61 82 83 103 217 249 353", "poses_and_their_eV_above_it_on_the_structures_mesh": [["Al to 1 Cu; I to 1 Al (×2)", 0.0], ["Al to 1 Al and 1 Cu; I to 1 Al (×3)", 0.04], ["Al to 2 Al and 1 Cu; I to 1 Al (×2)", 0.06]], "structure_Å": "Al1 0.00 0.00 2.25; I2 0.96 1.65 3.92; I3 0.90 -2.53 2.80; I4 -2.65 -0.44 2.79; Cu(s) 0.17 0.29 -0.07; Al(s) 1.16 -2.02 0.09; Al(s) -2.33 0.05 0.08"}, "run_times": ["a search for a fragment's poses with the learned potential PET-MAD (119 atoms): 907 s on 16 vCPUs (AMD EPYC).", "relaxations with a learned potential, and not DFT (119 atoms): 11 s on one shared H100.", "rev-vdW-DF2 relaxation of a slab, 6 runs (115 to 119 atoms): 82 to 456 s each on 16 vCPUs (AMD EPYC, Intel Xeon).", "rev-vdW-DF2 single point on a slab, with a search for lower electronic states, 4 runs (115 to 119 atoms): 61 to 696 s each on 16 vCPUs (Intel Xeon).", "r²SCAN+rVV10 single point on a slab, with a search for lower electronic states, 2 runs (115 to 119 atoms): 171 to 976 s each on 16 vCPUs (AMD EPYC, Intel Xeon).", "optB88-vdW single point on a slab, with a search for lower electronic states, 2 runs (115 to 119 atoms): 84 to 266 s each on 16 vCPUs (AMD EPYC, Intel Xeon).", "RPBE single point on a slab, with a search for lower electronic states, 2 runs (115 to 119 atoms): 43 to 51 s each on 16 vCPUs (AMD EPYC).", "rev-vdW-DF2 force constants of an adsorbate by finite differences in the DFT code (119 atoms): 556 s on 16 vCPUs (AMD EPYC)."]}